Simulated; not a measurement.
{"formula": "MgZnSn2As4", "space_group": "I-4", "property": "point defect", "of": {"defect": "Al on Zn's site"}, "method": {"name": "HSE06 supercell at one k-point, with the atoms held where r²SCAN+rVV10 left them after a search in PBEsol, and corrected for its size", "program": "VASP 6.6.1, with our DFT code for the band gap and the permittivities, and pydefect 0.10.1 for the correction", "known_error": "Twenty donors' levels were 0.13 eV from measured ones on average, but the eight deeper than 0.1 eV were 0.3 off and the worst 1.2."}, "notes": ["Charges from +1 to −1 were calculated, in a supercell of 48 atoms whose images lie 11.1 Å apart. There, at one mean-value k-point, away from Γ, VASP relaxed eight defect structures with PBEsol, and then, with r²SCAN+rVV10, the best at each charge that the defect held. A relaxation stops, often at its first step in the second functional, once it is predicted to gain under 4 meV more in the first or 8 meV in the second, and that gain is counted. One that runs out of steps may have up to 50 meV left. The size correction (after Kumagai and Oba) uses a static permittivity of 13.6 to 14.1 by axis.", "Only the nearest neighbours are listed, so longer bonds may be left out.", "A shallow level's depth isn't the hybrid's own, since the model takes its mass and permittivity from the study in r²SCAN."], "caution": "Some of these results are doubtful; see the notes after them.", "values": {"host_band_gap_eV": 0.97, "stable_charges": [1, 0], "transition_levels": [{"charges": "+1/0", "above_valence_band_eV": 0.97, "below_conduction_band_eV": 0.0, "kind": "shallow donor"}]}, "structure": {"cell": {"a": 5.942, "c": 11.848}, "sites": [["Mg", "2a", 0, 0, 0], ["Zn", "2c", 0, 0.5, 0.25], ["Sn", "2b", 0, 0, 0.5], ["Sn", "2d", 0, 0.5, 0.75], ["As", "8g", 0.2376, 0.2593, 0.1288]], "relaxed_in": "r²SCAN+rVV10", "starting_structure": "a calculated one from the Open Quantum Materials Database"}, "ground_state": {"method": "r²SCAN+rVV10", "program": "our DFT code", "energy_above_hull_meV_per_atom": 8, "magnetic_order": "none"}, "notes_on_the_results": {"notes": ["VASP then ran HSE06 on two of the defect's structures and on the perfect cell, with the atoms held. Those are the states that were stable in r²SCAN or might become so, and the hybrid hasn't tested any other charge. The valence-band top is the perfect cell's highest level, moved by r²SCAN's step from its k-point to the true top, and the gap of 1.0 eV is HSE06's by our DFT code. These values leave out spin–orbit coupling, which narrows the ground state's gap by 0.08 eV.", "As the Fermi level rises through the gap, the defect's charge goes from +1 to 0. (+1/0) is shallow: no deeper state of its electron was found, and a hydrogen-like model with a calculated band mass of 0.081 free-electron masses binds it by under 0.01 eV. No negative state was found to be stable in the gap.", "Counting from the valence-band top, the study from r²SCAN+rVV10's energies, in the same gap, has (+1/0) shallow, under 0.01 eV from the conduction-band bottom by a hydrogen-like model.", "At a charge of +1, it has 4 As at 2.49 Å, where Zn had 4 As at 2.47 Å.", "At a charge of −1 the extra electrons spread widely from each of the search's usual starting structures that settled in PBEsol, whose conduction band lies too low. So three distorted starting structures were relaxed again at a k-point where that band lies 0.18 eV higher. None gave a settled structure with those electrons localised in the gap. A DX centre isn't ruled out.", "The remaining notes are on the crystal's structure and ground state.", "At its size, the gap in r²SCAN+rVV10 is typically 20 to 40% too narrow, by our tests, and can be under half the real one."]}, "run_times": {"this_property": ["Our DFT code, r²SCAN single point, 2 runs (8 atoms): 8 s (4×4×4 k-mesh) and 13 s (200 k-points) on 4 vCPUs.", "Our DFT code, r²SCAN single point with band energies, 3 runs (8 atoms): from 9 s (5×5×5 k-mesh, bands at 4 k-points) to 29 s (128 k-points, bands at 97 k-points) on 4 vCPUs (AMD EPYC), summing to 49 s.", "Our DFT code, HSE06 single point with band energies (8 atoms, 75 k-points, bands at 1 k-point): 51 s on 16 vCPUs (AMD EPYC).", "Our DFT code, r²SCAN DFPT Γ-point phonons, permittivity and Born charges with their ground state (8 atoms, 200 k-points, further k-points of its own for the field's response): 2.3 min on 16 vCPUs (AMD EPYC).", "pydefect, finite-size charge corrections, 14 runs: 2 to 3 s each on 4 vCPUs, summing to 32 s.", "Its runs, timed or not, include those on the perfect crystal, and the semilocal search for the defect's structures."]}}